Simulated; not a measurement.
{"formula": "ZrSe3", "space_group": "P2_1/m", "property": "lattice thermal conductivity", "of": {"temperature_K": 300}, "method": {"name": "the phonons' Boltzmann equation with three-phonon, four-phonon and isotope scattering, and wave-like tunnelling between branches, on forces from r²SCAN+rVV10", "program": "The DFT code, phono3py 4.13 and FourPhonon 1.3, with our own scripts for the force constants", "known_error": "In our test of r²SCAN+rVV10 near 300 K on 14 crystals of layers or chains, and none of molecules, it was typically a factor of 1.4 from the measured value, and mostly too high."}, "notes": ["The conductivity is a mean over directions, for the perfect lattice as it is at 0 K, whether or not that survives to this temperature.", "The force constants were fitted to the forces in 178 randomly displaced supercells, with Born charges found by perturbation theory with r²SCAN.", "Across weak bonds the value is the least sure: in three layered crystals, other random supercells moved it by 11 to 24%, and the ratio of the best direction to the worst by up to 37%.", "The strongest bonds set the cubic forces' share, which says little of a loosely held atom.", "The carriers' medians are weighted by the heat that each mode carries, and that of the free path needn't be the product of the other two. These medians follow whichever modes still carry the heat, so more scattering can raise them.", "The carriers' speed along a direction is only its part that way, and the figures that name no direction are of the mean.", "Branches are counted from the lowest at each wavevector.", "The phonons' mesh has 1,309 wavevectors, and a listed mode's share of the heat is that of all its equivalent wavevectors together. The modes nearest Γ also stand for the longer waves that the mesh misses, so their shares, and those of the lowest frequencies, depend on the mesh.", "Tunnelling between branches is in the conductivity, and is left out of the shares of the heat and of the medians. Tunnelling isn't calculated again for any figure in grains, with one isotope or without four-phonon scattering.", "The grains' walls are taken to scatter every phonon.", "Wavevectors q are in the reciprocal axes of the conventional cell."], "caution": "The crystal's structure or ground state is in some doubt; see the notes after the results.", "structure": {"cell": {"a": 5.438, "b": 3.762, "c": 9.494, "beta": 97.56}, "sites": [["Zr", "2e", 0.2144, 0.25, 0.3435], ["Se", "2e", 0.0445, 0.25, 0.8267], ["Se", "2e", 0.6141, 0.25, 0.8326], ["Se", "2e", 0.737, 0.25, 0.4456]], "relaxed_in": "r²SCAN+rVV10", "starting_structure": "a measured one from the Crystallography Open Database"}, "values": {"conductivity_W_per_m_K": 4.4, "conductivity_by_axis_W_per_m_K": {"a": 4.4, "b": 7.8, "c": 0.97}, "principal_conductivities_W_per_m_K": [0.92, 4.4, 7.8], "isotopically_pure_conductivity_W_per_m_K": 4.4, "conductivity_in_100_nm_grains_W_per_m_K": 2.9, "lattice_thermal_diffusivity_mm2_per_s": 2.7, "isochoric_heat_capacity_MJ_per_m3_K": 1.63, "heat_carriers": {"median_free_path_nm": 34, "median_speed_km_per_s": 2.1, "median_lifetime_ps": 15, "percent_of_heat_capacity_that_carries_half_the_heat": 1.8}, "heat_carriers_along_the_best_direction": {"median_speed_km_per_s": 2.0, "median_lifetime_ps": 13, "percent_of_heat_capacity_that_carries_half_the_heat": 1.4}, "heat_carriers_along_the_worst_direction": {"median_speed_km_per_s": 1.5, "median_lifetime_ps": 60, "percent_of_heat_capacity_that_carries_half_the_heat": 0.08}, "frequency_below_which_heat_is_carried_cm-1": {"50%": 45, "90%": 96}, "percent_of_heat_by_frequency_cm-1": {"0 to 20": 13, "20 to 40": 33, "40 to 60": 21, "60 to 80": 15, "80 to 100": 9, "100 to 120": 4, "over 120": 5}, "percent_of_heat_by_branch": {"1": 24, "2": 27, "3": 27, "4": 5, "5": 3, "6": 3, "7 to 24": 12}, "modes_that_carry_the_most_heat": [{"branch": 3, "at": "q = (0, 1/17, 0)", "equivalent_wavevectors": 2, "frequency_cm-1": 25, "speed_km_per_s": 4.8, "lifetime_ps": 99, "percent_of_heat": 3.2}, {"branch": 3, "at": "q = (0, 1/17, 1/7)", "equivalent_wavevectors": 4, "frequency_cm-1": 27, "speed_km_per_s": 4.4, "lifetime_ps": 51, "percent_of_heat": 2.4}, {"branch": 3, "at": "q = (1/11, 1/17, 0)", "equivalent_wavevectors": 4, "frequency_cm-1": 30, "speed_km_per_s": 4.0, "lifetime_ps": 54, "percent_of_heat": 2.2}, {"branch": 2, "at": "q = (0, 1/17, 0)", "equivalent_wavevectors": 2, "frequency_cm-1": 11, "speed_km_per_s": 2.1, "lifetime_ps": 300, "percent_of_heat": 1.8}, {"branch": 3, "at": "q = (1/11, 1/17, −1/7)", "equivalent_wavevectors": 4, "frequency_cm-1": 32, "speed_km_per_s": 3.9, "lifetime_ps": 46, "percent_of_heat": 1.6}, {"branch": 2, "at": "q = (1/11, 0, 0)", "equivalent_wavevectors": 2, "frequency_cm-1": 12, "speed_km_per_s": 2.0, "lifetime_ps": 230, "percent_of_heat": 1.5}, {"branch": 1, "at": "q = (0, 1/17, 1/7)", "equivalent_wavevectors": 4, "frequency_cm-1": 12, "speed_km_per_s": 1.9, "lifetime_ps": 150, "percent_of_heat": 1.3}, {"branch": 3, "at": "q = (1/11, 1/17, 1/7)", "equivalent_wavevectors": 4, "frequency_cm-1": 32, "speed_km_per_s": 3.8, "lifetime_ps": 38, "percent_of_heat": 1.1}], "heat_capacity_weighted_anharmonic_linewidth_percent_of_frequency": 2.2, "cubic_forces_at_classical_thermal_displacements_percent_of_harmonic": 18, "four_phonon_percent_of_heat_carrying_phonons_scattering": 14, "tunnelling_percent_of_conductivity": 2}, "measured": ["Measured: thermal conductivity 5.4 W/(m K) (polycrystal, 82% dense, 300 K, PPMS)."], "ground_state": {"method": "r²SCAN+rVV10", "program": "dft", "energy_above_hull_meV_per_atom": 0, "magnetic_order": "none"}, "notes_on_the_results": {"notes": ["The direction of the lowest principal value lies 1° from the normal to a and b.", "The conductivity would be 24% higher without four-phonon scattering, and 2% lower in the relaxation-time approximation.", "Our own correction for the longest sound waves, which phono3py's mesh samples poorly, gives 9% of the conductivity.", "A separate calculation of its harmonic spectrum, by frozen waves, found no imaginary mode at its own wavevectors.", "The remaining notes are on the crystal's structure and ground state.", "At its size, the gap in r²SCAN+rVV10 is typically 20 to 40% too narrow, by our tests, and can be under half the real one."]}, "run_times": {"this_property": ["Drawing of randomly displaced supercells: 2 s on 4 vCPUs (AMD EPYC).", "r²SCAN+rVV10 single point, 138 runs: from 14 s (32 atoms, 2×2×2 k-mesh) to 99 s (40 atoms, 6 k-points) on 16 vCPUs, summing to 83 min.", "r²SCAN+rVV10 single point, 44 runs (24 atoms): from 30 s to 92 s (both of those: 12 k-points) on 4 vCPUs, summing to 39 min.", "r²SCAN DFPT permittivity and Born charges with their ground state (8 atoms, 120 k-points, 720-point k-mesh for the field's response in a reduced basis): 4.4 min on 16 vCPUs (Intel Xeon).", "phono3py and FourPhonon, phonon Boltzmann transport with three-phonon scattering and randomly sampled four-phonon processes, after a fit of force constants to given forces (8 atoms, 1,309 three-phonon q-points): 5.8 min on 16 vCPUs (AMD EPYC).", "Together these used 28 vCPU-hours."]}}